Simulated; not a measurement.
{"formula": "Ca5P4", "space_group": "Cmce", "property": "relaxed structure and formation energy", "method": {"name": "r²SCAN", "program": "dft", "known_error": "On compounds other than oxides and halides in our tests, it missed measured formation enthalpies by 0.06 eV per atom and volumes by 1.6% on average. Its competing phases and elements may have used any of our builds. Put on one zero, their energies agreed within 0.13 meV per atom in nine of ten, but about one magnetic run in fifty ended in another state."}, "notes": ["A learned potential took the relaxation's first steps, and DFT finished it. No distortion of lower symmetry was looked for, except any that an order of spins or orbitals brings, so the crystal may be unstable against one.", "The hull is built from a list of measured and predicted phases of these elements, in the same method. Most of those were relaxed by a learned potential and then loosely by DFT, which in a few left the potential's cell as it was.", "A label such as Ca1 counts that element's sites, in the structure's order.", "The formation energy is relative to fcc Ca and black P (measured enthalpies usually start from red P or else from white P, which lies higher)."], "values": {"formation_energy_eV_per_atom": -1.329, "energy_above_hull_meV_per_atom": 0, "cohesive_energy_eV_per_atom": 3.99, "band_gap_eV": 0.88, "gap_is_direct": false, "least_direct_gap_eV": 1.29, "density_g_per_cm3": 2.56, "volume_Å3_per_atom": 23.39, "magnetic_order": "none", "dimensions_of_bonding": 3, "is_polar": false, "nearest_neighbours_Å": {"P–P": 2.28, "Ca–P": 2.87}, "neighbours": {"Ca1": "6 P (2 at 2.92, 2 at 3.05 and 2 at 3.07 Å) [CaP₆ octahedron]", "Ca2": "6 P at 2.87 to 3.25 Å", "P1": "7 Ca (2 at 2.87, 1 at 2.92 and 4 at 2.93 Å)", "P2": "1 P at 2.28 Å and 8 Ca at 3.03 to 3.25 Å"}, "shortest_distances_of_other_pairs_Å": {"Ca–Ca": 3.34}, "lowest_mixture_of_other_formulas": [{"formula": "Ca4P3", "space_group": "Pbam", "share_of_atoms": 0.778, "formation_energy_eV_per_atom": -1.341, "structure_is_by_analogy": true}, {"formula": "CaP", "space_group": "P-62m", "share_of_atoms": 0.222, "formation_energy_eV_per_atom": -1.283, "structure_is_from": "the Materials Project"}], "energy_above_that_mixture_meV_per_atom": -1}, "structure": {"cell": {"a": 14.906, "b": 7.499, "c": 7.532}, "sites": [["Ca", "4a", 0, 0, 0], ["Ca", "16g", 0.147, 0.1688, 0.3364], ["P", "8d", 0.1962, 0, 0], ["P", "8f", 0, 0.1076, 0.6073]], "relaxed_in": "r²SCAN", "before_relaxation": {"source": "a guess, made by putting other elements into another crystal's structure, and relaxing or resizing it with learned potentials", "space_group": "Pnma", "cell": {"a": 7.51, "b": 14.914, "c": 7.556}, "sites": [["Ca", "4c", 0.2458, 0.25, 0.0012], ["Ca", "8d", 0.0723, 0.1027, 0.6681], ["Ca", "8d", 0.085, 0.604, 0.8363], ["P", "4c", 0.137, 0.25, 0.3949], ["P", "4c", 0.3533, 0.25, 0.6101], ["P", "8d", 0.247, 0.0529, 0.0039]]}}, "notes_on_the_results": {"notes": ["The crystal's relaxation began in space group Pnma with 36 atoms in the primitive cell, and ended within 0.03 Å of the higher symmetry of space group Cmce.", "Through its 6 P, Ca1 shares faces with 8 Ca, and corners with 16 Ca (Ca–P–Ca 121 to 143°). Through its 6 P, Ca2 shares faces with 4 Ca, edges with 7 Ca, and corners with 13 Ca (Ca–P–Ca 113 to 151°).", "Another structure of this formula, one built by analogy with a form of Ba₅P₄, in space group Pnma, is level with the crystal, and has nearly the same volume.", "The relaxed crystal is itself among the listed phases, one built by analogy with a form of Ba₅P₄.", "No moments survive from a start with parallel spins.", "The band gap is indirect, from the zone-boundary point k = (1, 0, 0) to the zone-boundary point k = (0, 0, 0.5). The least direct gap lies at a point near k = (0, 0.23, 0.22). Here k is in the reciprocal axes of the conventional cell.", "At its size, the gap in r²SCAN is typically 20 to 40% too narrow, by our tests, and can be under half the real one."]}, "run_times": {"relaxation_and_ground_state": ["The learned potential PET-MAD, first guess at the structure, which DFT may not use (36 atoms): 13 s on 4 vCPUs (Intel Xeon).", "r²SCAN single point (36 atoms, 18 k-points, spin-polarised): 14 s on 16 vCPUs (AMD EPYC).", "r²SCAN single point, 2 runs (18 atoms): 22 s (3×3×3 k-mesh, spin-polarised) and 30 s (90 k-points) on 4 vCPUs (Intel Xeon).", "r²SCAN relaxation, 3 runs: from 5 s (18 atoms, 3×3×3 k-mesh, 2 steps) to 53 s (36 atoms, 24 k-points, 7 steps) on 16 vCPUs, summing to 72 s.", "r²SCAN single point with band energies, 3 runs (18 atoms, 72 k-points): from 10 s (bands at 36 k-points) to 22 s (bands at 78 k-points) on 16 vCPUs (Intel Xeon), summing to 43 s.", "r²SCAN single point with band energies (18 atoms, 72 k-points, bands at 10 k-points): 26 s on 4 vCPUs (Intel Xeon).", "Together these used 40 vCPU-minutes."]}}